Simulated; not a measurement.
{"formula": "BiTeCl", "space_group": "P6_3mc", "property": "the gap and the moments in HISS, a hybrid with two range separations", "method": {"name": "a middle-range hybrid, starting from the crystal as relaxed in r²SCAN+rVV10", "program": "dft", "run_in": "HISS", "in_general": "HISS has exact exchange only at middle range (Lucero et al., 2012). Spin–orbit coupling and zero-point motion are left out. Allowing for those, in our tests it usually beat HSE06 in main-group semiconductors above 1.5 eV (tetrahedral ones mostly within 0.3), copper and silver halides, and wide-gap ionic crystals, though there it stays too narrow. Narrower gaps were too wide, and transition-metal oxides' by up to 3 eV. The DFT code gives the levels and the moments, and our own scripts find the band edges among them.", "caveats": ["Spin–orbit coupling, which is left out, may narrow this gap. In our tests on 266 insulators with bismuth, pooled over methods from PBE and r²SCAN to hybrids and G₀W₀, it took 0.45 eV off the gap in the median, and up to 1.7.", "The authors of HISS fitted its three parameters partly to the band gaps of a small set of solids, and this crystal may have been among them."]}, "notes": ["The DFT code calculated the crystal as relaxed in r²SCAN+rVV10, with no atom moved, in HISS, which has exact exchange only at middle range, on PBE: at most 36%, where two electrons are 0.8 Å apart, and none where they meet or are far apart."], "values": {"band_gap_by_HISS_in_eV": 2.02, "excess_of_the_least_direct_gap_over_the_band_gap_by_HISS_in_eV": 0.03}, "structure": {"cell": {"a": 4.257, "c": 12.628}, "sites": [["Bi", "2b", "1/3", "2/3", 0], ["Te", "2b", "1/3", "2/3", 0.3619], ["Cl", "2a", 0, 0, 0.1324]], "relaxed_in": "r²SCAN+rVV10", "starting_structure": "a calculated one from the Materials Project"}, "notes_on_the_results": {"notes": ["Band gap (HISS): 2.02 eV, indirect, from a point near k = (0.03, 0.02, 0) to Γ. At their nearest, the two edges' k-points lie 0.09 Å⁻¹ apart. The least direct gap is 2.05 eV, at Γ. Spin–orbit coupling, which is left out, may narrow this gap. In our tests on 266 insulators with bismuth, pooled over methods from PBE and r²SCAN to hybrids and G₀W₀, it took 0.45 eV off the gap in the median, and up to 1.7. r²SCAN+rVV10's own gap is 1.51 eV, and its least direct gap is 1.53 eV. Here k is in the reciprocal axes of the conventional cell."]}, "run_times": {"this_calculation": ["HISS single point with band energies (6 atoms, 54 k-points, bands at 2 k-points): 47 s on 16 vCPUs (AMD EPYC)."]}}